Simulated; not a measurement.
{"step": "Ta((CH3)3CN)(HN(CH3)2)(N(CH3)2)(NH2)* → Ta((CH3)3CN)(N(CH3)2)(NH2)* + HN(CH3)2*", "face": "ε-TaN(10-11)", "about": "Part of a network of reactions for the thermal atomic layer deposition of TaN on itself. The slab was cut from the crystal at rev-vdW-DF2's lattice (a = 5.210, c = 2.913 Å), and is 9.2 Å thick, with its lowest 58% of atoms held and N outermost. In rev-vdW-DF2 it had the lowest surface energy of 12 endings with the film's own formula, of 4 low-index faces that aren't polar, each in its smallest cell. In rev-vdW-DF2's tests of this slab with Cl, CO and an adatom, a finer k-mesh than the energies' moved an energy of adsorption by up to 0.02 eV (0.7%), a wider cell (where the site was the same) by 0.006 eV (0.3%), and more held layers by 0.03 eV (1.1%), where the percentages are of those energies' mean size. Vibrations are taken on a rigid slab, so by the reduced mass the stretch of a bond to one of its N, other than H's, can be a quarter or more too low. The film is taken to be this form of the crystal, though it may grow in another, or be amorphous.", "method": "Plane-wave PAW DFT in our DFT code. rev-vdW-DF2 made the structures and vibrations, from starts that learned potentials proposed, and r²SCAN+rVV10, optB88-vdW and RPBE are single points on those structures. optB88-vdW is close kin to rev-vdW-DF2, so their agreement shows little, and RPBE has no dispersion, so it binds large fragments too weakly. A star marks what is adsorbed. Each fragment is alone in its cell on a clean face, where a film that grows is crowded and rough. Energies are electronic, with no zero-point energy unless they say so. The slab is Ta84N84, with its lowest 98 atoms held, in a cell of 1.96 nm² by 27.5 Å, with a dipole correction. Its k-mesh is 2×2 shifted for structures and 2×2 shifted for energies, which are extrapolated from a Gaussian smearing of 0.2 eV. Each energy had a search for lower electronic states. rev-vdW-DF2's also tested for a magnet, and the other methods have spin only where it found one. Wavenumbers are with the slab held still, so by the reduced mass the stretch of a bond to one of its atoms is too low, by up to about half where that atom is much the lighter. Reactants and products are each at their lowest found, and apart, from runs that aren't among those timed here. Atoms count as bonded within 1.22 times the sum of their covalent radii plus 0.1 Å, and hollows of different stacking aren't told apart.", "search": "The learned potential PET-MAD began 18 scans and 40 guesses with the bonds half made, and refined the lowest, which it also tried at 24 other places. Another learned potential climbed from 32 copies of the lowest tops. DFT tried 3 of the lowest paths, and a lower one may exist. Moves between sites and conformers are taken to be faster than the step. One calculator jumped between all these structures, which is the likely cause of any warning on its trajectory's energy.", "known_errors": ["Against 15 barriers of small molecules on Ru, Rh, Ir and NiAl, derived from measurements (three are those of functionals that match molecular beams, one of them RPBE), the mean absolute error was 0.41 eV (46% of the mean size) in rev-vdW-DF2, 0.50 (55%) in r²SCAN+rVV10, 0.35 (39%) in optB88-vdW and 0.16 (18%) in RPBE. On average rev-vdW-DF2 put the 7 from the gas 0.56 eV (77%) too low, the 5 splittings on the surface 0.29 eV (31%) too low and the 3 recombinations 0.28 eV (22%) too high. In rev-vdW-DF2, 29 differences between them of over 0.2 eV (0.87 on average) were 58% off, and 86% had the right sign. So rev-vdW-DF2 missed our pass mark (0.2 eV and 25%, with differences under 50% off and 85% right in sign). RPBE met it. Trends between faces are barely tested. No measured case had a halogen, a precursor or a large ligand, or was on Mo or a silicide.", "In all 26 whole reactions that were checked against tabulated enthalpies (of metal halides, carbonyls and RuO₄), all four methods put the way from the gaseous precursor to the film too far uphill, by a mean 1.6 to 1.9 eV a molecule (47% to 57% of the mean size). Their spread doesn't show this error, and how it's shared among the steps is unknown.", "A random 162 steps were searched again on PET-MAD alone, about three times as hard and from another seed. In rev-vdW-DF2 its top was over 0.1 eV lower (about 14% of a typical barrier) in 24, and that much higher in 11. Only 10 of the lower ones were converged saddles that lead to the products, and those were at most 0.5 eV lower.", "As a test of the program alone, VASP made r²SCAN+rVV10 single points on the same structures for 1099 steps of smaller fragments without spin. Its barriers differed from our DFT code's by a mean 0.004 eV (0.6% of their mean size), and by at most 0.03."], "outcome": "The top is a saddle that was converged on DFT's forces, with a negative curvature along its mode. DFT relaxations from its two sides gave the structures before and after it. Those could stop at 0.05 eV/Å, so either may be a shelf and no true minimum.", "top_above_the_reactants_eV": {"rev-vdW-DF2": 0.62, "r²SCAN+rVV10": 0.63, "optB88-vdW": 0.59, "RPBE": 0.41, "range": "0.22 eV, 39% of their mean size (0.04 eV without RPBE)"}, "reaction_energy_eV": {"rev-vdW-DF2": -1.22, "r²SCAN+rVV10": -1.28, "optB88-vdW": -1.23, "RPBE": -1.58, "range": "0.36 eV, 27% of their mean size (0.06 eV without RPBE)", "signs": "agree"}, "rates": {"about": "By transition-state theory, at kT/h over the highest in free energy of the top and the two sides, with no tunnelling, diffusion or count of equivalent paths. Where two fragments meet, a constant is per site, and is to be multiplied by both coverages. The adsorbate's atoms vibrate harmonically on a rigid slab, with imaginary modes and those under 50 cm⁻¹ raised to that, which understates the entropy of what is loosely bound.", "°C": [200, 300, 400], "forward": {"rev-vdW-DF2_zero_point_change_to_the_top_eV": -0.13, "rev-vdW-DF2_prefactor_over_the_top_at_300_°C_per_s": "2.5e+13", "log10_rate_constant_per_s": {"rev-vdW-DF2": [8.1, 9.1, 9.9], "r²SCAN+rVV10": [8.0, 9.0, 9.8], "optB88-vdW": [8.4, 9.3, 10.0], "RPBE": [10.3, 10.9, 11.4], "range": [2.3, 1.9, 1.6], "range_without_RPBE": [0.4, 0.3, 0.2]}}, "backward": {"rev-vdW-DF2_zero_point_change_to_the_top_eV": -0.04, "rev-vdW-DF2_prefactor_over_the_top_at_300_°C_per_s": "9.3e+11", "log10_rate_constant_per_s": {"rev-vdW-DF2": [-7.1, -3.8, -1.4], "r²SCAN+rVV10": [-7.9, -4.4, -2.0], "optB88-vdW": [-7.0, -3.7, -1.3], "RPBE": [-8.8, -5.1, -2.6], "range": [1.8, 1.4, 1.3], "range_without_RPBE": [0.9, 0.7, 0.7]}}}, "in_rev-vdW-DF2": {"apart": {"Ta((CH3)3CN)(HN(CH3)2)(N(CH3)2)(NH2)*": "Ta to 1 N and 4 Ta; N to 1 Ta (×3)", "Ta((CH3)3CN)(N(CH3)2)(NH2)*": "Ta to 1 N and 4 Ta; N to 1 Ta (×2)", "HN(CH3)2*": "N to 1 Ta"}, "along_the_path": {"before": {"eV_against_the_top_on_the_structures_mesh": -0.59, "parting_Ta1–N20_Å": 2.29, "bonded": "Ta to 1 N and 4 Ta; N to 1 Ta (×2)"}, "top": {"eV_against_the_top_on_the_structures_mesh": 0.0, "parting_Ta1–N20_Å": 3.26, "bonded": "Ta to 1 N and 4 Ta; N to 1 Ta (×2)"}, "after": {"eV_against_the_top_on_the_structures_mesh": -0.62, "parting_Ta1–N20_Å": 5.04, "bonded": "Ta to 1 N and 4 Ta; N to 1 Ta (×2); H to 1 Ta"}}, "at_the_top": {"bonds_to_the_slab_Å": {"Ta1–N(s)": [2.14], "Ta1–Ta(s)": [2.88, 2.99, 3.29, 3.4], "N15–Ta(s)": [2.06], "N30–Ta(s)": [2.21]}, "own_bonds_Å": {"C2–C6": 1.54, "C6–C7": 1.54, "C6–C11": 1.53, "Ta1–N15": 2.06, "C6–N15": 1.51, "C16–N20": 1.45, "N20–C22": 1.46, "Ta1–N30": 2.21, "C26–N30": 1.48, "N30–C31": 1.48, "Ta1–N35": 2.0}, "bader_charge_e": -0.26, "bader_charges_e": {"Ta1": 1.86, "C2": 0.02, "C6": 0.33, "C7": 0.01, "C11": 0.01, "N15": -1.32, "C16": 0.28, "N20": -0.99, "C22": 0.32, "C26": 0.3, "N30": -1.18, "C31": 0.29, "N35": -1.22}, "work_function_eV": {"clean": 4.27, "with_it": 3.55}, "d_band_centre_of_the_bonded_atoms_when_clean_eV": 0.9, "largest_move_of_a_slab_atom_Å": 0.26, "wavenumbers_cm-1": "93i 55 64 70 86 89 89 94 114 123 145 152 169 174 183 194 205 228 238 247 252 261 268 274 294 310 310 334 348 366 386 391 430 445 475 486 501 536 563 610 611 743 766 871 885 899 903 909 935 982 1010 1015 1018 1050 1068 1087 1124 1126 1129 1150 1192 1201 1211 1219 1331 1335 1341 1364 1373 1382 1403 1406 1409 1411 1417 1421 1426 1429 1430 1436 1439 1446 1449 1453 1461 1469 1480 2629 2857 2880 2900 2901 2909 2936 2938 2940 2964 2967 2976 2977 2996 2999 3003 3020 3025 3033 3036 3044 3299 3380 3487", "structure_Å": "Ta1 0.00 0.00 1.42; C2 -2.45 1.83 3.49; H3 -2.58 2.77 2.94; H4 -1.40 1.75 3.82; H5 -3.09 1.86 4.38; C6 -2.84 0.64 2.60; C7 -2.69 -0.69 3.36; H8 -3.35 -0.69 4.25; H9 -2.98 -1.53 2.72; H10 -1.66 -0.82 3.71; C11 -4.33 0.80 2.24; H12 -4.67 -0.02 1.60; H13 -4.92 0.80 3.17; H14 -4.51 1.76 1.73; N15 -1.95 0.66 1.38; C16 2.42 3.03 2.14; H17 2.80 4.00 1.69; H18 2.79 2.15 1.59; H19 2.88 3.00 3.14; N20 0.97 3.00 2.23; H21 0.57 2.93 1.29; C22 0.41 4.16 2.94; H23 0.79 5.12 2.54; H24 -0.68 4.15 2.83; H25 0.67 4.10 4.01; C26 -0.28 -3.04 2.18; H27 -0.45 -2.87 3.26; H28 -1.24 -2.92 1.66; H29 0.05 -4.07 2.03; N30 0.72 -2.08 1.68; C31 1.96 -2.27 2.46; H32 2.35 -3.29 2.29; H33 1.76 -2.17 3.55; H34 2.73 -1.55 2.17; N35 0.64 0.25 3.29; H36 0.95 -0.41 3.99; H37 0.77 1.21 3.61; Ta(s) 0.43 0.84 -1.31; Ta(s) -2.02 -1.60 -0.81; Ta(s) -2.17 1.70 -0.39; Ta(s) 1.24 -1.96 -0.47; N(s) 1.72 0.03 0.15"}}, "notes": ["Whatever has over nine atoms other than H is in a wider cell than the rest. Each energy is taken against its own cell's clean slab."], "run_times": ["a search for a fragment's poses with the learned potential PET-MAD (205 atoms): 2,347 s on 16 vCPUs (AMD EPYC).", "a search for a step's saddles with the learned potential PET-MAD (205 atoms): 3,101 s on 16 vCPUs (AMD EPYC).", "rev-vdW-DF2 search for a saddle and its ends in our DFT code, with the learned potential PET-MAD choosing the steps (205 atoms): 14,252 s on 16 vCPUs (Intel Xeon).", "rev-vdW-DF2 relaxation of a slab in our DFT code (168 atoms): 202 s on 16 vCPUs (Intel Xeon).", "a run of our DFT code that needed more memory, 2 runs (168 to 205 atoms): 312 to 558 s each on 16 vCPUs (AMD EPYC).", "rev-vdW-DF2 single point on a slab in our DFT code, with a search for lower electronic states, 2 runs (168 to 205 atoms): 890 to 1,472 s each on 32 vCPUs (AMD EPYC, Intel Xeon).", "r²SCAN+rVV10 single point on a slab in our DFT code, with a search for lower electronic states, 2 runs (168 to 205 atoms): 797 to 1,000 s each on 16 vCPUs (Intel Xeon).", "optB88-vdW single point on a slab in our DFT code, with a search for lower electronic states, 2 runs (168 to 205 atoms): 267 to 496 s each on 16 vCPUs (AMD EPYC, Intel Xeon).", "RPBE single point on a slab in our DFT code, with a search for lower electronic states, 2 runs (168 to 205 atoms): 296 to 431 s each on 16 vCPUs (AMD EPYC, Intel Xeon).", "rev-vdW-DF2 single point on a slab in our DFT code, with a search for lower electronic states (168 atoms): 192 s on 16 vCPUs (AMD EPYC).", "searches for saddles and their ends with a learned potential, and not DFT (205 atoms): 54 s on one shared H100.", "rev-vdW-DF2 force constants of an adsorbate by finite differences in our DFT code, 7 runs (205 atoms): 3,768 to 9,663 s each on 16 vCPUs (AMD EPYC, Intel Xeon)."]}